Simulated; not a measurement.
{"formula": "Y2ScZrBi4", "space_group": "P2/m", "property": "electric field gradients and quadrupole couplings", "method": {"name": "r²SCAN+rVV10", "program": "dft", "known_error": "In our tests on 74 crystals, 83 quadrupole couplings of various elements lay typically 10% from the measured ones, and within 25% four times in five, though small ones can be far off."}, "notes": ["The gradients are for atoms at rest. Vzz is the tensor's principal value of largest size. A coupling is the size of eQVzz/h, for the isotope's tabulated quadrupole moment Q (Stone, IAEA, INDC(NDS)-0833, 2021, and for Bi arXiv:2503.19488). A site's number counts its element's sites in the structure's order. The gradients are calculated with harder PAW data than usual, which can change the gradients at elements other than Bi by about a tenth.", "Spin–orbit coupling is left out, which can move the gradients at and beside Bi. In our tests it moved some heavy elements' by next to nothing, and Bi's in Bi₂Se₃ by over half."], "caution": "Some of these results are doubtful; see the notes after them.", "structure": {"cell": {"a": 7.5, "b": 4.317, "c": 7.514, "beta": 109.4}, "sites": [["Y", "1a", 0, 0, 0], ["Y", "1e", 0.5, 0.5, 0], ["Sc", "1f", 0, 0.5, 0.5], ["Zr", "1g", 0.5, 0, 0.5], ["Bi", "2m", 0.2444, 0, 0.7355], ["Bi", "2n", 0.2537, 0.5, 0.2635]], "relaxed_in": "r²SCAN+rVV10", "starting_structure": "a calculated one from the Alexandria database"}, "values": {"sites": {"Y1": {"Vzz_1e21_V_per_m2": 0.64, "asymmetry": 0.04}, "Y2": {"Vzz_1e21_V_per_m2": 0.82, "asymmetry": 0.4}, "Sc": {"Vzz_1e21_V_per_m2": 0.47, "asymmetry": 0.7, "isotope": "45Sc", "quadrupole_coupling_size_MHz": 2.5, "highest_NQR_line_MHz": 0.508}, "Zr": {"Vzz_1e21_V_per_m2": 1.04, "asymmetry": 0.46, "isotope": "91Zr", "quadrupole_coupling_size_MHz": 4.41, "highest_NQR_line_MHz": 1.27}, "Bi1": {"Vzz_1e21_V_per_m2": 0.81, "asymmetry": 0.34, "Vzz_axis": "along its bonds to Y and Zr", "isotope": "209Bi", "quadrupole_coupling_size_MHz": 8.26, "highest_NQR_line_MHz": 1.36}, "Bi2": {"Vzz_1e21_V_per_m2": 0.77, "asymmetry": 0.64, "Vzz_axis": "along b", "isotope": "209Bi", "quadrupole_coupling_size_MHz": 7.85, "highest_NQR_line_MHz": 1.27}}}, "ground_state": {"method": "r²SCAN+rVV10", "program": "dft", "energy_above_hull_meV_per_atom": 49, "magnetic_order": "none"}, "notes_on_the_results": {"notes": ["At Bi2, a coarser mesh of k-points changes the gradient by 22%.", "By Löwdin's projections, Bi1's p orbital along the axis of Vzz holds 1.31 electrons, and the two across it 1.33 each on average; Bi2's p orbital along the axis of Vzz holds 1.30 electrons, and the two across it 1.31 each on average. These counts move charge from anions to cations, so they compare only between sites with like neighbours, and to about 0.03 electron. In our tests an imbalance of under 0.2 electron followed the gradient poorly.", "At Y1, Y2, Sc and Zr, a coarser mesh of k-points may change the gradient by up to a quarter, or by 0.04 × 10²¹ V/m² where it is small."]}, "run_times": {"this_property": ["r²SCAN+rVV10 single point with electric field gradients, 2 runs (8 atoms, 800 eV cutoff): 63 s (864 k-points) and 88 s (1,760 k-points) on 16 vCPUs (AMD EPYC).", "r²SCAN+rVV10 single point (8 atoms, 384 k-points): 15 s on 16 vCPUs (AMD EPYC).", "Together these used 44 vCPU-minutes."]}}